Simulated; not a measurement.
{"formula": "LaSb", "space_group": "Fm-3m", "property": "relaxed structure and ground state", "method": {"name": "SCAN", "program": "VASP 6.6.1", "in_general": "The crystal is relaxed with density functional theory in VASP, a plane-wave PAW code, using SCAN, a meta-GGA functional, with spin. DFT starts from a learned potential's guess (PET-MAD or PET-OMat) where that lies near the starting structure, and from the starting structure too where the guess goes far. A few collinear magnetic orders are tried wherever a moment survives, and the relaxation keeps the starting symmetry unless such an order lowers it. All this is at 0 K, for perfectly ordered crystals, without zero-point energy, spin–orbit coupling, a Hubbard U or long-range dispersion forces. VASP gives the energies, forces and stresses, and our own optimiser moves the atoms and the cell, with the stress corrected for the finite cutoff."}, "values": {"volume_Å3_per_atom": 34.96, "density_g_per_cm3": 6.19, "formation_energy_eV_per_atom": -1.419, "band_gap_eV": 0.0, "magnetic_order": "none"}, "structure": {"cell": {"a": 6.539}, "sites": [["La", "4a", 0, 0, 0], ["Sb", "4b", 0.5, 0.5, 0.5]], "relaxed_in": "SCAN", "starting_structure": "a measured one from the Crystallography Open Database", "before_relaxation": {"space_group": "Fm-3m", "cell": {"a": 6.49}, "sites": [["La", "4a", 0, 0, 0], ["Sb", "4b", 0.5, 0.5, 0.5]]}}, "measured": ["Measured at an unlisted temperature: a = 6.490 Å (Abdusalyamova et al., Journal of the Less-Common Metals 166, 221, 1990; COD 1537613). The relaxed volume is 2.3% larger."], "notes_on_the_results": {"notes": ["Relaxed LaSb: space group Fm-3m, 2 atoms in the primitive cell, 34.96 Å³ per atom, 6.19 g/cm³", "Neighbours: La has 6 Sb at 3.27 Å [octahedron]. Sb has 6 La at 3.27 Å [octahedron].", "Formation energy: −1.419 eV per atom, from double hcp La (space group P6_3/mmc) and rhombohedral Sb (space group R-3m).", "Magnetism: no moments. No lower state came from starting with parallel spins.", "Band gap (SCAN): none, as the valence and conduction bands overlap, by at least 0.26 eV. The density of states at the Fermi level, averaged over about 0.1 eV, is 0.08 per eV per atom."]}, "run_times": {"this_calculation": ["VASP, SCAN single point, 3 runs (2 atoms, light settings): from 26 s (8×8×8 k-mesh) to 57 s (8×8×8 k-mesh, spin-polarised) on 4 vCPUs (AMD EPYC), summing to 2.3 min.", "The learned potential PET-OMat, finite-difference Hessian to precondition DFT's relaxation, 2 runs (2 atoms): 8 to 13 s each on 4 vCPUs.", "VASP, SCAN relaxation, 2 runs (2 atoms, 3 steps): 2.1 min (9×9×9 k-mesh) and 2.3 min (12×12×12 k-mesh) on 4 vCPUs (AMD EPYC).", "VASP, SCAN single point with band energies (2 atoms, 9×9×9 k-mesh, bands at 259 k-points): 3.2 min on 4 vCPUs (AMD EPYC).", "Together these used 41 vCPU-minutes."]}}